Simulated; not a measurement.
{"material": "amorphous La₂Si₂O₇", "defect": "P in place of Si", "method": "These results are calculated by density functional theory, in the hybrid HSE06 unless a key names another functional. The film is modelled by 6 periodic cells, with no surface, which were chosen from 8 for a low energy, a wide gap and few dangling bonds. First the learned potential PET-MAD-S 1.6 quenched them from the melt at about 70 K/ps, with springs to keep hot anions from pairing. r²SCAN then aged each by keeping whichever of over 100 local disturbances lowered it, and r²SCAN+rVV10 relaxed it to zero stress. Plain r²SCAN then relaxed its atoms once more. Each site is a random Si atom of a cell. The film only relaxes about the defect, and isn't melted or annealed with it, so an impurity that was there during growth may be bonded otherwise. Our plane-wave PAW DFT code relaxed each charge at fixed volume and spin, first in r²SCAN (500 eV) from distorted starts and from the neighbouring charges' structures, and then in HSE06 (450 eV) from the best of those, at Γ. Spin–orbit coupling and zero-point motion are left out. Charged cells have Kumagai and Oba's correction, and vertical levels that of Gake et al., both in our own code, with the film's dielectric constants from perturbation theory in r²SCAN, at Γ in one to three of its cells.", "known_error": "In our tests, mostly on vacancies, H and main-group guests in oxides and nitrides, a site's thermodynamic level in HSE06 moved by 0.05 eV in VASP at the same structures (root mean square), by 0.2 in a cell four times as large, and by 0.2 with 60% more starts, which moved a mean of six sites by 0.1. Most hardly moved, and a few by 1 eV or more. Those starts moved HSE06's vertical levels by 0.4 eV, and formation energies in both HSE06 and r²SCAN by 0.2, apart from two sites in Si₃N₄. Where we compared them, HSE06's gaps of such cells lay from about 1.5 eV under measured ones (SiO₂ and AlN) to about 1 over (Nb₂O₅), so whether a level near an edge is in a real film's gap isn't settled.", "check_against_measurements": "In HSE06, eleven vertical levels in amorphous oxides were 0.9 eV from measured absorption, photoemission and detrapping energies (root mean square), which misses our bar of 0.6, though an absorption also has the attraction that these leave out. The error in a change was 1.2 eV, against 2.1 for predicting none. HSE06's thermodynamic levels in two silicate glasses failed against redox potentials in melts: under 80% of pairs were in order, and changes were worse than predicting none. A melt compensates each charge and these cells don't, and the errors follow the defect's charge, by about 1 eV for each unit.", "definitions": "A level is the Fermi level at which two relaxed charges are equal in energy, whatever barrier lies between them. A vertical level keeps the atoms of its first charge, and has no attraction between electron and hole. Each method's edges are its own highest filled and lowest empty levels of the same cell with nothing added. They can be tail states, and they and the film's own traps can lie on the miscoordinated atoms that a fast quench leaves. U is the level at which a charge gains an electron less that at which it loses one. It is given only at sites where every carrier is on or beside the defect, and the spin on the P changes in both steps with no bond between anions made or broken, so its mean needn't be the difference of the mean levels. A carrier counts as spread if under about half of it lies in a sphere of 15 atoms' volume. So small a cell can't hold a shallow, hydrogen-like state. A state with no unpaired electron is spin-restricted. Each method has its own state of each charge, which is the lowest that it found, except that one with a spread carrier has to be 0.7 eV lower to count, and one with a carrier trapped elsewhere 0.5 eV. Charges that weren't tried can be lower, as the film itself can trap further carriers. A bond is any contact within 0.45 Å of the covalent radii's sum that no third atom bridges at over 80°. Formation energies have the Fermi level at the method's own valence edge, and exchange atoms with black P and Si. They leave out what the glass itself gained, where undoing the defect shows a gain. If the P held all the change, its formal valence would be the charge plus 4.", "charges_tried": ["+1", "0", "−1"], "sites": 6, "levels": [{"charges": "+1/0", "above_valence_edge_in_hse06_ev": {"mean": 4.98, "standard_deviation": 0.33, "sites": 6}, "below_conduction_edge_in_hse06_ev": {"mean": 0.86, "standard_deviation": 0.26, "sites": 6}, "above_valence_edge_by_site_in_hse06_ev": [5.07, 5.53, 5.08, 4.9, 4.58, 4.71], "above_valence_edge_where_all_carriers_are_on_or_beside_the_defect_in_hse06_ev": {"mean": 5.3, "standard_deviation": 0.33, "sites": 2}, "above_valence_edge_in_r2scan_ev": {"mean": 4.03, "standard_deviation": 0.18, "sites": 6}, "notes_on_hse06": ["At 4 of the 6 sites a carrier lies mainly on the film's atoms beyond the defect's first neighbours at charge 0, in a trap that the film has anyway or that the defect made."]}, {"charges": "0/−1", "above_valence_edge_in_hse06_ev": {"mean": 3.85, "standard_deviation": 0.62, "sites": 6}, "below_conduction_edge_in_hse06_ev": {"mean": 1.98, "standard_deviation": 0.76, "sites": 6}, "above_valence_edge_by_site_in_hse06_ev": [3.21, 2.95, 4.44, 4.31, 4.2, 4.01], "above_valence_edge_where_all_carriers_are_on_or_beside_the_defect_in_hse06_ev": {"mean": 3.08, "standard_deviation": 0.18, "sites": 2}, "above_valence_edge_in_r2scan_ev": {"mean": 3.12, "standard_deviation": 0.48, "sites": 6}, "notes_on_hse06": ["At 4 of the 6 sites a carrier lies mainly on the film's atoms beyond the defect's first neighbours at charge 0, in a trap that the film has anyway or that the defect made."]}, {"charges": "+1/−1", "above_valence_edge_in_hse06_ev": {"mean": 4.42, "standard_deviation": 0.23, "sites": 6}, "below_conduction_edge_in_hse06_ev": {"mean": 1.42, "standard_deviation": 0.36, "sites": 6}, "above_valence_edge_by_site_in_hse06_ev": [4.14, 4.24, 4.76, 4.61, 4.39, 4.36], "above_valence_edge_in_r2scan_ev": {"mean": 3.58, "standard_deviation": 0.2, "sites": 6}}], "vertical_levels": [{"from_charge": "0", "to_charge": "+1", "above_valence_edge_in_hse06_ev": {"mean": 1.77, "standard_deviation": 1.0, "sites": 2}, "below_conduction_edge_in_hse06_ev": {"mean": 4.25, "standard_deviation": 0.81, "sites": 2}, "above_valence_edge_by_site_in_hse06_ev": [2.48, 1.07, null, null, null, null], "notes_on_hse06": ["At 4 of the 6 sites there is no value, as a carrier lay away from the defect, the orbital nearest the gap wasn't the defect's, the changed state wasn't found on it, or a calculation failed. The mean leaves such sites out."]}, {"from_charge": "0", "to_charge": "−1", "above_valence_edge_in_hse06_ev": {"mean": 5.6, "standard_deviation": 0.48, "sites": 2}, "below_conduction_edge_in_hse06_ev": {"mean": 0.43, "standard_deviation": 0.28, "sites": 2}, "above_valence_edge_by_site_in_hse06_ev": [5.93, 5.26, null, null, null, null], "notes_on_hse06": ["At 4 of the 6 sites there is no value, as a carrier lay away from the defect, the orbital nearest the gap wasn't the defect's, the changed state wasn't found on it, or a calculation failed. The mean leaves such sites out."]}, {"from_charge": "−1", "to_charge": "0", "above_valence_edge_in_hse06_ev": {"mean": 0.9, "standard_deviation": 0.19, "sites": 6}, "below_conduction_edge_in_hse06_ev": {"mean": 4.94, "standard_deviation": 0.31, "sites": 6}, "above_valence_edge_by_site_in_hse06_ev": [0.73, 0.8, 0.98, 1.12, 0.66, 1.1]}], "u_by_charge_in_hse06_ev": {"0": {"mean": -2.22, "standard_deviation": 0.51, "sites": 2}}, "states_in_hse06": [{"charge": "+1", "sites_where_it_is_the_lowest_of_the_charges_tried_somewhere_in_the_gap": 6, "sites_by_unpaired_electrons": {"0": 6}, "bonds_of_the_added_P": {"O": {"mean_number": 4.0, "mean_length_angstrom": 1.54}}, "formation_energy_in_r2scan_ev": {"mean": -0.81, "standard_deviation": 0.36, "sites": 6}}, {"charge": "0", "sites_by_where_its_carriers_lie": {"some trapped elsewhere in the film": 4, "on or beside the defect": 2}, "sites_where_it_is_the_lowest_of_the_charges_tried_somewhere_in_the_gap": 0, "sites_by_unpaired_electrons": {"1": 6}, "sites_by_element_with_most_spin": {"La": 4, "P": 2}, "the_guests_spin_and_bonds_are_of": "the 2 of these sites with no carrier elsewhere", "spin_on_the_added_P_where_the_state_has_unpaired_electrons": {"mean": 0.43, "standard_deviation": 0.12, "sites": 2}, "bonds_of_the_added_P": {"O": {"mean_number": 3.5, "mean_length_angstrom": 1.58}}, "formation_energy_in_r2scan_ev": {"mean": 3.22, "standard_deviation": 0.52, "sites": 6}}, {"charge": "−1", "sites_by_where_its_carriers_lie": {"on or beside the defect": 6}, "sites_where_it_is_the_lowest_of_the_charges_tried_somewhere_in_the_gap": 6, "sites_by_unpaired_electrons": {"0": 6}, "bonds_of_the_added_P": {"O": {"mean_number": 3.0, "mean_length_angstrom": 1.6}, "La": {"mean_number": 0.2, "mean_length_angstrom": 2.8}}, "formation_energy_in_r2scan_ev": {"mean": 6.34, "standard_deviation": 0.24, "sites": 6}}], "film": {"cells": 6, "atoms_in_a_cell": {"La": 20, "O": 70, "Si": 20}, "atoms_of_all_its_cells_by_number_of_bonds_in_r2scan": {"La": {"6": 12, "7": 42, "8": 59, "9": 7}, "O": {"2": 26, "3": 247, "4": 147}, "Si": {"4": 120}}, "density_in_r2scan_rvv10_g_per_cm3": 4.7, "static_dielectric_constant_in_r2scan": 13.55, "electronic_dielectric_constant_in_r2scan": 3.26, "gap_in_hse06_ev": 5.83, "gap_in_r2scan_ev": 4.61, "cells_found_to_trap_one_hole_stably_with_nothing_added_in_hse06": "6 of 6", "level_of_that_hole_above_valence_edge_in_hse06_ev": {"mean": 1.02, "standard_deviation": 0.19, "sites": 6}, "cells_found_to_trap_one_electron_stably_with_nothing_added_in_hse06": "6 of 6", "level_of_that_electron_above_valence_edge_in_hse06_ev": {"mean": 5.15, "standard_deviation": 0.28, "sites": 6}}, "run_times": ["a batch of r²SCAN relaxations in our DFT code, 71 runs (110 atoms): 13 to 1,280 s each on 16 vCPUs (AMD EPYC).", "a batch of HSE06 relaxations in our DFT code, 34 runs (110 atoms): 45 to 763 s each on 16 vCPUs (AMD EPYC, Intel Xeon).", "a batch of HSE06 single points in our DFT code, 6 runs (110 atoms): 73 to 174 s each on 16 vCPUs (AMD EPYC)."]}